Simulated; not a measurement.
{"formula": "Mn2UNpO8", "space_group": "Cmmm", "property": "band gap", "method": {"name": "HSE06, without phonons or spin–orbit coupling", "program": "dft", "known_error": "We have no test on such magnets, and in our tests on four magnetic dioxides of actinides HSE06 missed the measured gap by 0.3 eV on average."}, "notes": ["The least direct gap is taken within one spin.", "HSE06 can hold up moments and open a false gap in a compound that is really a metal, as many with one d electron or a mixed valence are.", "Spin–orbit coupling, which is left out, splits a partly filled f shell, and may change this gap markedly.", "Coordinates of k are in the reciprocal axes of the conventional cell.", "The remaining notes are on the crystal's structure and ground state.", "A partly filled 5f shell has several states in r²SCAN, and a calculation can end in one that is up to 0.1 eV per atom above the lowest, with another gap and another ranking of the magnetic orders.", "The ground state's moments on neptunium are the spins alone, without the orbital moments that spin–orbit coupling brings. The real moments on neptunium, and their order, may be quite different, or they may vanish.", "r²SCAN puts the filled 5f levels of neptunium too high and the empty ones too low, so the real gap may be much wider than r²SCAN's, as it was by 1.5 to 2 eV in our tests of three dioxides.", "r²SCAN+U can choose the wrong magnetic order, or give one to a crystal that really has none."], "caution": "The crystal's structure or ground state is in some doubt; see the notes after the results.", "values": {"band_gap_eV": 1.32, "gap_type": "indirect", "valence_top_at": "zone-boundary point k = (0.5, 0.5, 0)", "conduction_bottom_at": "zone-boundary point k = (0, 1, 0)", "least_direct_gap_eV": 1.37, "least_direct_gap_at": "zone-boundary point k = (0.5, 0.5, 0)", "band_gap_with_spin_orbit_eV": null, "sizes_of_the_largest_moments_within_atomic_spheres_μB": {"Mn": 4.12, "Np": 1.18, "U": 0.14}}, "structure": {"cell": {"a": 6.636, "b": 6.717, "c": 6.98}, "sites": [["Mn", "4k", 0, 0, 0.2524], ["U", "2b", 0.5, 0, 0], ["Np", "2c", 0.5, 0, 0.5], ["O", "4g", 0.2061, 0, 0], ["O", "4h", 0.2074, 0, 0.5], ["O", "8n", 0, 0.308, 0.2511]], "relaxed_in": "r²SCAN+U (U = 1.7 eV on Mn and 1 eV on uranium)", "starting_structure": "a calculated one from the Alexandria database"}, "ground_state": {"method": "r²SCAN+U", "program": "dft", "energy_above_hull_meV_per_atom": 15, "band_gap_eV": 0.42, "band_gap_with_spin_orbit_eV": 0.34, "magnetic_order": "ferromagnetic"}, "notes_on_the_results": {"notes": ["Both edges belong to the majority spin.", "HSE06 with spin–orbit coupling isn't set up here for magnets. The change that the coupling makes in r²SCAN+U would leave a gap of 1.24 eV, but what it does to this partly filled shell there needn't hold in HSE06.", "The remaining notes are on the crystal's structure and ground state.", "The gap depends on the magnetic order: on the k-points of the final runs in r²SCAN+U, an order with opposed spins at +7.8 meV per Mn or Np atom has a gap about 0.3 eV wider than the given order's."]}, "run_times": {"this_property": ["HSE06 single point with band energies, 2 runs (12 atoms, 63 k-points, bands at 5 k-points, spin-polarised): 2.7 to 3.2 min each on 16 vCPUs.", "PBEsol+U single point, 2 runs (12 atoms, 3×3×3 k-mesh, spin-polarised): 6 to 7 s each on 4 vCPUs (AMD EPYC).", "PBEsol+U search for the lowest filling of the orbitals (12 atoms, 3×3×3 k-mesh, spin-polarised, light settings): 25 s on 4 vCPUs (AMD EPYC).", "Together these used 96 vCPU-minutes."]}}